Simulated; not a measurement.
{"formula": "ScHf4Ti", "space_group": "C2", "property": "plasma frequency and Fermi velocity", "method": {"name": "r²SCAN", "program": "The DFT code and BoltzTraP2 26.3.1", "known_error": "In our tests on 28 metals, its plasma frequencies missed the measured ones by 13% in the median and were mostly too high, most of all in the magnets Fe and FeSn, at 1.7 and 2.6 times the measured."}, "notes": ["BoltzTraP2 interpolated the bands from 1233 irreducible k-points. The sums over the Fermi surface are at 300 K, without spin–orbit coupling. The plasma frequency is Drude's, unscreened. All electrons are taken to have one mean free path λ, which isn't calculated. Correlations that make electrons heavier are left out."], "values": {"plasma_frequency_eV": 2.86, "rms_fermi_velocity_1e5_m_per_s": 3.27, "resistivity_times_mean_free_path_1e-16_ohm_m2": 20.6, "lowest_plasma_frequency_eV": 2.46, "highest_plasma_frequency_eV": 3.07, "resistivity_times_mean_free_path_along_best_axis_1e-16_ohm_m2": 19.2, "resistivity_times_mean_free_path_along_worst_axis_1e-16_ohm_m2": 23.8}, "structure": {"cell": {"a": 9.546, "b": 5.495, "c": 5.901, "beta": 122.68}, "sites": [["Sc", "2a", 0, 0, 0], ["Hf", "4c", 0.1609, 0.6547, 0.4971], ["Hf", "4c", 0.1729, 0.4909, 0.009], ["Ti", "2b", 0, 0.1716, 0.5]], "relaxed_in": "r²SCAN", "starting_structure": "a calculated one from the Alexandria database"}, "ground_state": {"method": "r²SCAN", "program": "dft", "energy_above_hull_meV_per_atom": 33, "magnetic_order": "none"}, "notes_on_the_results": {"notes": ["The plasma frequency is 3.07 eV along a, 3.02 along b and 2.46 normal to the ab plane, with a root mean square of 2.86. On their own k-mesh, these sums have 0.64 states per eV and atom at the Fermi level.", "The resistivity times λ is 19.2 × 10⁻¹⁶ Ω m² at 2° from a, 19.5 along b and 23.8 at 2° from the normal to the ab plane, with a harmonic mean of 20.6."]}, "run_times": {"this_property": ["r²SCAN single point with band energies (6 atoms, 7×7×7 k-mesh, bands at 164 k-points): 33 s on 4 vCPUs (AMD EPYC).", "r²SCAN single point with band energies, 4 runs (6 atoms, 7×7×7 k-mesh): from 17 s (bands at 433 k-points) to 28 s (bands at 1,233 k-points) on 16 vCPUs (AMD EPYC), summing to 82 s.", "BoltzTraP2, band interpolation and Boltzmann transport, 3 runs (6 atoms): from 4 s (6 bands, 164 irreducible k-points) to 9 s (7 bands, 1,233 irreducible k-points) on 4 vCPUs (AMD EPYC), summing to 18 s.", "Together these used 25 vCPU-minutes."]}}